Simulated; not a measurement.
{"property": "core-level binding energies and their shifts (XPS)", "surface": "bare Ge(100), with buckled dimers (p(2×2))", "species": "F2 (fluorine), after a reaction on the surface. It is split into 2 × F (bonded to the surface's Ge). Within the adsorbate 1 F–F bond opened.", "structure_from": "r²SCAN+rVV10 in our DFT code relaxed it, after a search with a learned potential. That search was for the whole adsorbate and met this product on the way, so other products may lie lower, and the barrier to it wasn't calculated. In that functional it lies at -7.62 eV from the clean slab and the free adsorbate.", "series": ["Core levels of the products of the adsorption of the halogens on bare Ge(100), with buckled dimers (p(2×2)), changing the halogen", "Core levels of the products of the adsorption of fluorinating gases on bare Ge(100), with buckled dimers (p(2×2)), changing the gas", "Core levels of the products of the adsorption of F2 on the bare (100) faces of group IV, changing the crystal", "Core levels of the products of the adsorption of F2 on Ge(100), changing how the surface is ended"], "slab": "The slab was cut from the bulk crystal, with 7 atomic layers and an H-capped back. The lowest 2 layers and their H are held. Here its cell has 56 Ge, 16 H and 2 F in all, on 1.28 nm², which makes 0.78 of the added species per nm². The p(2×2) buckling stands in for the real face's closely related c(4×2).", "definition": "A binding energy is the energy that takes one electron out of that atom's core shell, with the other electrons relaxed and the nuclei held, as in the main line of an X-ray photoelectron spectrum (XPS). It counts from the clean face's vacuum level, with the substrate's own lines held where they are on the clean face, as spectra are aligned in practice. A measured spectrum counts from the sample's Fermi level, and so lies several eV lower, so it's the distances between the lines here, the substrate's included, that compare with one. A shift is this line less the other, so that a positive one is a higher binding energy. Its initial-state part is the change in the depth of the shell's Kohn–Sham level without a hole, and its final-state part is the rest, which is negative where the hole is better screened. Satellites, multiplets and vibrations are left out.", "method": "Plane-wave PAW DFT in VASP 6.6.1, in r²SCAN, HSE06 and PBEsol, all on that one structure, with a cutoff of 450 eV, real-space projectors, Gaussian smearing of 0.05 eV, a shifted 2×2 mesh, and the Coulomb kernel cut off across the vacuum. The PAW files are Ge_d, H and F. Each energy is the difference of two self-consistent total energies, with and without the hole (ΔSCF). The hole is spherical and has no spin, and the rest of the core is frozen. The runs have no spin. The electron leaves the slab. Our own classical correction turns the thin slab, with a hole in every cell, into a thick solid with one hole. It treats the hole as a charge in a layered dielectric (after Komsa and Pasquarello, Phys. Rev. Lett. 110, 095505, 2013), whose permittivity is the slab's own answer to a field in r²SCAN. With a hole the bands' fillings are held, with few or no empty bands, so VASP's warnings of too few bands and of their order are expected. The energy is minimised until a step gains under 3 meV, or for at most 16 steps (twice, if those still gain over 30), in PBEsol from the ground state's orbitals, and then in each other functional from the last one's. That aims at the state which grows out of the ground state, though where the hole pulls an empty level down, electrons can drift into it. Ge's 3d shell is in the valence, so a hole in its 3p shell stands in for one in 3d. HSE06 took one point of that mesh, plus r²SCAN's change from there to the whole mesh. Charges are Bader's, from critic2, and count the hole's own. They're only a rough guide to a shift, since a hole makes its atom's basin swell, and the border between two atoms of one element moves easily. So a species' gain of Bader electrons overstates what the hole draws from the slab, most of all where its atom is bonded to the surface. A bond here is a distance within about 0.4 Å of the sum of two covalent radii.", "scale": "The calculation gives only differences, so each functional is made to match one measured line of each element, which no shift depends on: F 1s at 694.31 eV in HF gas (as given by Beach, 1985); Ge 3d5/2 at 36.85 eV in GeH4 gas (our estimate from the unresolved doublet's 36.9 eV in Perry and Jolly, 1973, on a later calibration).", "known_errors": "Our lab check was on bare and ended faces of Si, Ge, diamond and SiC, small organic molecules on Si and Ge, and bare III–V faces. r²SCAN missed 31 measured shifts between two lines of one element in one sample by 0.12 eV on average, or 25% of their mean size (HSE06 by 0.12 eV and PBEsol by 0.14 eV), and by 0.6 at most, and had the right sign in 24 of the 25 of 0.2 eV or more. It missed 6 distances between lines of unlike elements by 0.17 eV on average, or 0.06% (HSE06 by 0.16 eV and PBEsol by 0.24 eV), and by 0.3 at most. In a change of those from one species or surface to another it missed by 0.23 eV, or 25% of the changes' mean size. That met our own marks. On the molecules by which we chose the PAW files, r²SCAN's shifts differed on average from those of all-electron PySCF, whose whole core relaxes, by 0.03 eV for F (3%; 8 molecules; 0.01 eV in the final-state part alone) and 0.04 eV for Ge (1%; 5 molecules; 0.10 eV in the final-state part alone). In tests on a few insulators and semiconductors, a line moved by 0.03 eV on average and 0.16 at most with the holes twice as far apart, at the same coverage (21 holes, in PBEsol); by 0.03 eV on average and 0.10 at most with a thicker slab (9 holes, in PBEsol); by 0.01 eV on average and 0.08 at most with a finer k-mesh (15 holes, in PBEsol); by 0.03 eV on average and 0.13 at most with a cutoff of 600 eV and exact projectors (9 holes, in r²SCAN). No shift of a surface species from a free molecule was checked against measurements, and such a one also has the error of the face's vacuum level. The lines are for this coverage, and include the field of the species in the other cells. In three PBEsol tests outside metals, a quarter of the coverage moved a line by 0.14 to 0.37 eV, or 14 to 27% of the species' change to the vacuum level. A line also depends on its structure: bonds 0.02 Å shorter moved one molecule's Hf 4f by 0.22 eV.", "substrate": {"about": "Its own lines are of a hole on one atom near the clean slab's middle, which is only 4 Å under its outermost atoms, moved by their initial-state shifts to the mean of that element's atoms there.", "binding_energy_eV": {"Ge 3d5/2": {"r²SCAN": 33.8, "HSE06": 33.82, "PBEsol": 33.82}}, "standard_deviation_of_those_atoms'_levels_in_r²SCAN_eV": {"Ge": 0.07}, "electronic_permittivity_in_the_slab's_middle_in_r²SCAN": 16.1, "change_of_the_vacuum_level_from_the_clean_face's_in_r²SCAN_eV": 0.59}, "lines": [{"line": "F 1s", "atom": "F1", "which_is": "F, bonded to Ge of the surface", "atoms_like_it_with_itself": 2, "bond_lengths_ang": {"surface Ge": [1.76]}, "height_over_the_clean_face's_outermost_heavy_atom_ang": 1.2, "binding_energy_eV": {"r²SCAN": 688.73, "HSE06": 688.61, "PBEsol": 688.73}, "shifts": [{"from": "free F2's F bonded to F", "eV": {"r²SCAN": -8.02, "HSE06": -8.12, "PBEsol": -8.11}, "initial-state_part_in_r²SCAN_eV": -4.19, "final-state_part_in_r²SCAN_eV": -3.83}], "in_r²SCAN": {"bader_charge_without_and_with_the_hole_e": [-0.71, 0.0], "species'_gain_of_bader_electrons_with_the_hole": 0.27, "range_of_the_like_atoms'_initial-state_shifts_from_this_one_eV": [0.0, 0.12], "correction_for_the_hole's_images_already_included_eV": 2.39}}, {"line": "Ge 3d5/2", "atom": "Ge2", "which_is": "surface Ge bonded to 3 Ge, and to F of the species", "atoms_like_it_with_itself": 2, "bond_lengths_ang": {"Ge": [2.46, 2.46, 2.53], "species F": [1.76]}, "height_over_the_clean_face's_outermost_heavy_atom_ang": -0.5, "binding_energy_eV": {"r²SCAN": 34.33, "HSE06": 34.38, "PBEsol": 34.31}, "shifts": [{"from": "the substrate's own line", "eV": {"r²SCAN": 0.53, "HSE06": 0.56, "PBEsol": 0.48}, "initial-state_part_in_r²SCAN_eV": 0.23, "final-state_part_in_r²SCAN_eV": 0.3}], "in_r²SCAN": {"bader_charge_without_and_with_the_hole_e": [0.65, 0.43], "range_of_the_like_atoms'_initial-state_shifts_from_this_one_eV": [0.0, 0.17], "correction_for_the_hole's_images_already_included_eV": 2.13}}], "agreement_of_the_functionals": {"shifts_whose_sign_they_agree_on": 2, "shifts_whose_sign_they_disagree_on": 0, "their_mean_span": "0.09 eV, or 2% of the shifts' mean size"}, "clean_face's_top_atoms'_binding_energies_in_r²SCAN_eV": ["Ge bonded to 3 Ge, 0.0 Å deep: 33.29", "Ge bonded to 4 Ge, 1.6 Å deep: 33.65", "Ge bonded to 3 Ge, 0.8 Å deep: 33.86"], "structure": {"about": "In Å, with z along the outward normal. The atoms with lines are numbered, and the rest of the species and the slab's nearest atoms follow.", "cell_ang": [[11.313, 0.0, 0.0], [0.0, 11.313, 0.0], [0.0, 0.0, 21.0]], "atoms": ["F1 0.00 0.00 0.00", "Ge2 -0.37 0.37 -1.68", "F -2.61 2.61 -0.01", "Ge -2.16 2.16 -1.64", "Ge -1.49 -1.52 -2.78", "Ge 1.52 1.49 -2.78", "Ge -1.28 4.12 -2.84", "Ge -4.12 1.28 -2.84"]}, "run_times": ["the ground state of a slab in VASP, in PBEsol and then r²SCAN, with its answer to a field (74 atoms): 889 s on 16 vCPUs (AMD EPYC).", "the ground state of a slab in VASP, in PBEsol and then r²SCAN and then HSE06 (74 atoms): 2,116 s on 16 vCPUs (AMD EPYC).", "a core hole of a slab in VASP, in PBEsol and then r²SCAN, 2 runs (74 atoms): 388 to 602 s each on 16 vCPUs (AMD EPYC).", "a core hole of a slab in VASP, in PBEsol and then r²SCAN and then HSE06, 2 runs (74 atoms): 2,514 to 3,347 s each on 16 vCPUs (AMD EPYC, Intel Xeon)."]}